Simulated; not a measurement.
{"formula": "KNiH9C2O10", "space_group": "P-1", "property": "lattice thermal conductivity", "of": {"temperature_K": 300}, "method": {"name": "harmonic phonons by finite displacements in r²SCAN+U", "program": "Our DFT code for the forces and phonopy 4.13 for the interpolation, with our own scripts for the force constants and sums", "known_error": "In our tests of r²SCAN, 11 of 136 crystals with a measured structure had an imaginary mode, and in 7 crystals whose lowest mode was at 20i to 73i cm⁻¹, VASP's lay within 9 cm⁻¹ of it."}, "notes": ["The remaining notes are on the crystal's structure and ground state.", "In our tests on oxides of divalent Mn or Ni, the gap in r²SCAN with a U was mostly too narrow, by up to 1.8 eV.", "r²SCAN+U can choose the wrong magnetic order, or give one to a crystal that really has none."], "caution": "Some of these results are doubtful; see the notes after them.", "structure": {"cell": {"a": 5.335, "b": 6.618, "c": 6.928, "alpha": 63.34, "beta": 90.42, "gamma": 72.32}, "sites": [["K", "1a", 0, 0, 0], ["Ni", "1h", 0.5, 0.5, 0.5], ["H", "1c", 0, 0.5, 0], ["H", "2i", -0.0076, 0.3398, 0.4243], ["H", "2i", 0.1997, 0.7941, 0.5956], ["H", "2i", 0.3641, 0.2536, 0.8734], ["H", "2i", 0.4238, 0.0855, 0.7559], ["C", "2i", 0.3695, 0.3086, 0.2053], ["O", "2i", 0.1381, 0.7321, 0.504], ["O", "2i", 0.1998, 0.3279, 0.0536], ["O", "2i", 0.2831, 0.4387, 0.2983], ["O", "2i", 0.3945, 0.8386, 0.7497], ["O", "2i", 0.4694, 0.2117, 0.7721]], "relaxed_in": "r²SCAN+U (U = 2.4 eV on Ni)", "starting_structure": "a calculated one from the Open Quantum Materials Database"}, "values": {"conductivity_W_per_m_K": null}, "ground_state": {"method": "r²SCAN+U", "program": "our DFT code", "energy_above_hull_meV_per_atom": 0, "magnetic_order": "ferromagnetic", "kind_of_order_is_decided_in_this_method": false}, "notes_on_the_results": {"notes": ["No conductivity was calculated, since the Boltzmann equation needs every phonon to be real.", "There are imaginary modes at 8 of the 8 wavevectors that were calculated. The lowest calculated mode is 494i cm⁻¹ at Γ. It has 73% of its kinetic energy on H, 13% on C and 12% on O. H moves furthest. So the crystal would distort at 0 K, unless zero-point motion prevents it. Heat can make such a structure stable, which harmonic phonons can't show.", "The remaining notes are on the crystal's structure and ground state.", "The magnetic order is undecided, since the lowest states are too close to rank with confidence.", "The gap depends on the order: in r²SCAN+U and on the same k-points, another state, with opposed spins and no net moment, has a gap that is 0.13 eV wider."]}, "run_times": {"this_property": ["Our DFT code, r²SCAN+U single point, 334 runs (spin-polarised): from 11 s (23 atoms, 64 k-points) to 44 s (46 atoms, 32 k-points) on 16 vCPUs, summing to 2.4 h.", "Our DFT code, PBEsol+U single point, 2 runs (23 atoms, spin-polarised): 6 s (60 k-points) and 19 s (210 k-points) on 16 vCPUs (AMD EPYC).", "Our DFT code, PBEsol+U relaxation (23 atoms, 60 k-points, spin-polarised, 8 steps): 20 s on 16 vCPUs (AMD EPYC).", "Our DFT code, PBEsol+U single point with band energies, 3 runs (23 atoms, 210 k-points, spin-polarised): from 19 s (bands at 192 k-points) to 21 s (bands at 45 k-points) on 16 vCPUs (AMD EPYC), summing to 61 s.", "Our DFT code, PBEsol+U DFPT permittivity and Born charges with their ground state (23 atoms, 60 k-points, further k-points of its own for the field's response, spin-polarised): 31 s on 16 vCPUs (AMD EPYC).", "phonopy, phonon spectrum and thermal properties from given force constants (23 atoms): 16 s on 4 vCPUs (AMD EPYC).", "phonopy, phonon density of states from given force constants (23 atoms): 8 s on 4 vCPUs (AMD EPYC).", "Together these used 39 vCPU-hours."]}}